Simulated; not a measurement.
{"formula": "Hf2ON2", "space_group": "P1", "property": "point defect", "of": {"defect": "O on N's site", "site": ["N", "1a", 0.5003, 0.2602, 0.0321]}, "method": {"name": "HSE06 supercell at one k-point, with the atoms held where r²SCAN left them after a search in PBEsol, and corrected for its size", "program": "VASP 6.6.1, with our DFT code for the band gap and the permittivities, and pydefect 0.10.1 for the correction"}, "notes": ["Charges from +1 to −1 were calculated, in a supercell of 80 atoms whose images lie 10.0 Å apart. There, at one mean-value k-point, away from Γ, VASP relaxed 13 defect structures with PBEsol, and then, with r²SCAN, the best at each charge that the defect held. A relaxation stops, often at its first step in the second functional, once it is predicted to gain under 4 meV more in the first or 8 meV in the second, and that gain is counted. One that runs out of steps may have up to 50 meV left. The size correction (after Kumagai and Oba) uses a static permittivity of 24 to 26 by axis. Of three sites it is on the one that is lowest at a charge of +1, by 0.00 and 0.08 eV in PBEsol. Its other charges were started only there, and on another site its levels may differ. Of the 16 sites that N has, only three were calculated.", "Only the nearest neighbours are listed, so longer bonds may be left out.", "The remaining notes are on the crystal's structure and ground state.", "The gap in r²SCAN is typically 20 to 30% too narrow, by our tests."], "caution": "Some of these results are doubtful; see the notes after them.", "values": {"host_band_gap_eV": 3.16, "stable_charges": null, "transition_levels": [{"charges": "+1/-1", "above_valence_band_eV": null, "below_conduction_band_eV": null}]}, "structure": {"cell": {"a": 8.684, "b": 8.703, "c": 8.708, "alpha": 109.33, "beta": 109.51, "gamma": 109.39}, "sites": [["Hf", "1a", 0, 0, 0], ["Hf", "1a", 0.0101, 0.5, 0.5016], ["Hf", "1a", 0.036, 0.2511, 0.7815], ["Hf", "1a", 0.2265, 0.4716, 0.2614], ["Hf", "1a", 0.2621, 0.2144, 0.4668], ["Hf", "1a", 0.2725, 0.7152, 0.9689], ["Hf", "1a", 0.3003, 0.0375, 0.7523], ["Hf", "1a", 0.4831, 0.7432, 0.7117], ["Hf", "1a", 0.5101, 0.001, 0.4894], ["Hf", "1a", 0.5303, 0.5073, 0.0077], ["Hf", "1a", 0.5488, 0.2533, 0.2856], ["Hf", "1a", 0.7275, 0.9585, 0.2493], ["Hf", "1a", 0.7551, 0.7825, 0.5299], ["Hf", "1a", 0.7696, 0.2968, 0.0369], ["Hf", "1a", 0.7929, 0.5306, 0.7409], ["Hf", "1a", 0.9803, 0.7546, 0.2206], ["O", "1a", 0.0552, 0.9895, 0.766], ["O", "1a", 0.0639, 0.7807, 0.0134], ["O", "1a", 0.2375, 0.7772, 0.7392], ["O", "1a", 0.2675, 0.2704, 0.7287], ["O", "1a", 0.2849, 0.238, 0.2262], ["O", "1a", 0.2885, 0.5127, 0.0482], ["O", "1a", 0.5558, 0.0291, 0.7769], ["O", "1a", 0.7884, 0.2304, 0.2672], ["N", "1a", 0.0089, 0.4627, 0.7349], ["N", "1a", 0.024, 0.5448, 0.2754], ["N", "1a", 0.2409, 0.9575, 0.475], ["N", "1a", 0.2532, 0.4657, 0.5156], ["N", "1a", 0.4645, 0.9669, 0.2257], ["N", "1a", 0.4765, 0.727, 0.45], ["N", "1a", 0.5003, 0.2602, 0.0321], ["N", "1a", 0.5177, 0.7343, 0.9622], ["N", "1a", 0.5436, 0.2743, 0.5446], ["N", "1a", 0.7433, 0.4907, 0.9544], ["N", "1a", 0.7447, 0.7663, 0.7746], ["N", "1a", 0.7518, 0.7271, 0.2706], ["N", "1a", 0.7752, 0.5336, 0.4843], ["N", "1a", 0.7886, 0.047, 0.5361], ["N", "1a", 0.9653, 0.2254, 0.984], ["N", "1a", 0.9786, 0.0157, 0.2351]], "relaxed_in": "r²SCAN", "starting_structure": "a calculated one from the Materials Project"}, "ground_state": {"method": "r²SCAN", "program": "our DFT code", "energy_above_hull_meV_per_atom": 6, "magnetic_order": "none"}, "notes_on_the_results": {"notes": ["VASP then ran HSE06 on two of the defect's structures and on the perfect cell, with the atoms held. Those are the states that were stable in r²SCAN or might become so, and the hybrid hasn't tested any other charge. The valence-band top is the perfect cell's highest level, moved by r²SCAN's step from its k-point to the true top, and the gap of 3.2 eV is HSE06's by our DFT code. These values leave out spin–orbit coupling, which hardly changes the ground state's gap.", "The study in r²SCAN has these doubts. At a charge of −1, but for the move of the conduction-band bottom to HSE06's, electrons are bound hardly more deeply than in the perfect crystal, if at all, and may lie on the host. So that charge isn't counted. Whether a charge more negative than +1 is stable isn't known, since that turns on an energy that this method can't give. The hybrid ran only on its structures, so a level beside a charge of −1 isn't settled here either.", "As the Fermi level rises through the gap, the defect's charge seems to go from +1 to −1. (+1/−1) isn't settled, and came out 3.10 eV above the valence-band top and 0.06 eV below the conduction-band bottom. It takes more than one electron at once, but there the charge 0 lies 0.05 eV higher by a hydrogen-like estimate, so near that a negative U isn't shown.", "Counting from the valence-band top, the study from r²SCAN's energies, in the same gap, has (+1/−1) at 3.05 eV. Not all of that study's levels are settled.", "At a charge of +1, it has 4 Hf at 2.18 to 2.29 Å, where N had 4 Hf at 2.13 to 2.24 Å. At a charge of −1, it has 4 Hf at 2.20 to 2.25 Å, where N had 4 Hf at 2.13 to 2.24 Å.", "At a charge of −1 the extra electrons spread widely from each of the search's usual starting structures that settled in PBEsol, whose conduction band lies too low. So four distorted starting structures were relaxed again at a k-point where that band lies 0.51 eV higher. The lowest structure that kept those electrons localised was relaxed in r²SCAN at the usual k-point, and kept them there too.", "HSE06 often makes so wide a gap too narrow, by a few tenths of an eV or, in the widest, by over 2 eV, so levels may lie further from one edge or both than is given, and one just inside the true gap may be missed.", "The remaining notes are on the crystal's structure and ground state.", "The crystal lies 6 meV per atom above another structure of this formula, one from the Materials Project in space group P1 too but with its atoms arranged differently."], "on_the_method": {"known_error": "This sort of defect wasn't checked systematically, but donors' levels deeper than 0.1 eV were 0.3 eV from measured ones on average, and anion vacancies' 0.5 eV."}}, "run_times": {"this_property": ["Our DFT code, r²SCAN single point (40 atoms, 3×3×3 k-mesh): 17 s on 16 vCPUs (AMD EPYC).", "Our DFT code, HSE06 single point with band energies (40 atoms, 3×3×3 k-mesh, bands at 3 k-points): 11 min on 32 vCPUs (Intel Xeon).", "Our DFT code, r²SCAN single point with band energies (40 atoms, 48 k-points, bands at 4 k-points): 1.7 min on 16 vCPUs (Intel Xeon).", "Our DFT code, r²SCAN DFPT Γ-point phonons, permittivity and Born charges with their ground state (40 atoms, 3×3×3 k-mesh, further k-points of its own for the field's response): 9.5 min on 16 vCPUs (AMD EPYC).", "pydefect, finite-size charge corrections, 16 runs: 1 to 3 s each on 4 vCPUs, summing to 34 s.", "Its runs, timed or not, include those on the perfect crystal, and the semilocal search for the defect's structures."]}}